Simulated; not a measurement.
{"formula": "MgCdTe2", "space_group": "P3m1", "property": "large polarons", "method": {"name": "r²SCAN+rVV10, by Fröhlich's model and Feynman's solution of it, from the band masses, the Born charges and the vibrations at Γ, with the response to a field in r²SCAN", "program": "dft", "known_error": "In our tests on six simple semiconductors and halides, the electrons' coupling lay within 20% of the value that follows from measurements in five (listed by Devreese, arXiv:cond-mat/0004497) and was half of it in CuCl (whose measured phonon we took from memory), and holes, edges of d or f bands and compounds of Pb, Bi or Po weren't tested."}, "notes": ["Spin–orbit coupling is left out. Where the edge is made of the p, d or f levels of Te, it can change a mass severalfold, and the other values change with the mass.", "Masses are in electron masses, at the polar phonons' energy from each band edge, and α is the Fröhlich coupling. The model leaves out short-range forces, which can trap a carrier whatever its α.", "The remaining notes are on the crystal's structure and ground state.", "The gap in r²SCAN+rVV10 is typically 20 to 30% too narrow, by our tests.", "With spin–orbit coupling a gap in r²SCAN+rVV10 is usually too narrow, so it needn't be nearer the real one than the gap without."], "structure": {"cell": {"a": 4.584, "c": 7.483}, "sites": [["Mg", "1a", 0, 0, 0], ["Cd", "1b", "1/3", "2/3", 0.4951], ["Te", "1a", 0, 0, 0.6266], ["Te", "1b", "1/3", "2/3", 0.1175]], "relaxed_in": "r²SCAN+rVV10", "starting_structure": "a calculated one from the Alexandria database"}, "values": {"electron_frohlich_coupling": 0.442, "electron_polaron_binding_meV": 11, "electron_polaron_mass_m_e": 0.15, "hole_frohlich_coupling": 0.998, "hole_polaron_binding_meV": 26, "hole_polaron_mass_m_e": 1.1, "mean_longitudinal_polar_phonon_meV": 26}, "ground_state": {"method": "r²SCAN+rVV10", "program": "dft", "energy_above_hull_meV_per_atom": 4, "magnetic_order": "none"}, "notes_on_the_results": {"notes": ["ε∞ is 6.02 and ε₀ is 8.58, and 1/ε∞ − 1/ε₀, as a mean over directions, is 0.0497. The longitudinal polar modes that screen most lie between 19 and 34 meV.", "Electrons, at Γ: the conductivity mass is 0.14, and α uses ⟨√m⟩² = 0.14. Summed over the polar modes, α is 0.44, and with a mean phonon of 26 meV the length √(ħ/2mω) is 32.1 Å. The polaron is bound by 11.4 meV, and its mass is 0.15.", "Holes, at Γ: the conductivity mass is 0.87, and α uses ⟨√m⟩² = 0.73, over 2 bands. Summed over the polar modes, α is 1.00, and with a mean phonon of 26 meV the length √(ħ/2mω) is 14.2 Å. The polaron is bound by 26.1 meV, and its mass is 1.1. With the band's anisotropy, the coupling is taken to add to the polaron's mass as α = 1.17 would in a round band. By direction and band, the masses run from about 0.14 to 2.0 or more, so one mass stands for them only roughly."]}, "run_times": {"this_property": ["r²SCAN+rVV10 finite-difference Γ-point phonons with their ground state (4 atoms, 144 k-points): 22 s on 16 vCPUs (Intel Xeon).", "r²SCAN DFPT permittivity and Born charges with their ground state (4 atoms, 144 k-points, 144-point k-mesh for the density and further k-points of its own for the field's response): 47 s on 4 vCPUs (AMD EPYC).", "r²SCAN+rVV10 single point with band energies (4 atoms, 75 k-points, bands at 56 k-points): 9 s on 4 vCPUs (AMD EPYC).", "Together these used 9.6 vCPU-minutes."]}}